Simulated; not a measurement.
{"compound": "Pr(diglyme)(hfac)3", "formula": "C21H17F18O9Pr", "g_per_mol": 896.2, "ligands_with_charges_guessed_from_their_bond_lengths": {"diglyme": "COCCOCCOC, bound by 3 O", "hfac": "FC(F)(F)C(=O)C=C([O-])C(F)(F)F, bound by 2 O"}, "crystal": "The start is a measured structure (at 293 K, Plakatouras et al., 2003, doi:10.1107/S1600536803016556; COD 2202603). Some of its sites were disordered, and only one of each was kept. As it's used here, it's in P2_1/c and is made of molecules, with 4 C21H17F18O9Pr in a primitive cell.", "method": "Plane-wave PAW DFT in VASP 6.6.1, at 520 eV, without spin–orbit coupling. rev-vdW-DF2 relaxed the crystal, with its cell and in its starting symmetry unless a mode at Γ proved clearly unstable, and the free molecule. r²SCAN-D4, r²SCAN+rVV10 and, in all but the dearest crystals, PBE0-D4 are single points on those structures. The compound is taken to stay this crystal and to evaporate whole: melting, other crystal forms, the loss of a ligand and decomposition weren't calculated, so a value doesn't show that it can be sublimed. Each molecule is in a cube that keeps it over 9 Å from its images, with a dipole correction. The crystal's k-mesh is 2×1×1 for its energies, in a primitive cell of 9.9×15.4×20.3 Å, and repeats over at least 10.5 Å for its relaxation. PBE0's exact exchange is cut off at 7 Å in both phases. No larger or smaller molecule was tried in the vapour. Its vibrations weren't calculated, so it has no vapour pressure, and the crystal's stability is untested.", "known_errors": ["In a check against measurements, rev-vdW-DF2 met our marks for enthalpies and temperatures, but missed our mark for changes between like compounds. They're mostly halides, carbonyls, cyclopentadienyls and β-diketonates, with no amide or alkoxide. Some vibrations, single points and gases' shapes were redone after its first scores.", "On 69 measured crystals the enthalpy's mean error was 13% in rev-vdW-DF2, 13% in r²SCAN-D4, 19% in r²SCAN+rVV10 and 11% in PBE0-D4, with biases of +8%, +3%, +17% and +3%. Part of that is the measurements', as two of one compound differ by 13% on average, in the 39 that have several. In rev-vdW-DF2 the change between 92 like pairs was off by 14 kJ/mol (81% of its mean size), with the right sign in 40 of the 53 changes of 10 kJ/mol or more.", "On 29, the kelvins at which a measured pressure is reached were off by 8%, 12%, 8% and 12%, in that order of methods, and the pressures by a mean 1.0, 1.6, 1.0 and 1.7 powers of ten. For the 16 metal-organics, hypothetical packings included, log10 of the calculated pressure over the measured one averaged +1.2, +1.9, +0.1 and +2.4, and 9 M(acac)3's entropies of sublimation were 12 to 20% too high, which r²SCAN+rVV10's high enthalpies offset.", "Hypothetical packings were off by 24% in 25 enthalpies and 15% in 6 temperatures, in rev-vdW-DF2. The worst temperature, ZrBr4's, was off by -44%.", "A second DFT program, our DFT code, repeated 44 early crystals' static energies on the same structures. It differed by a mean 1.5% in r²SCAN+rVV10, but was always lower in rev-vdW-DF2: by 4 to 7% for compounds with carbon, and by up to 18% for halides.", "In small crystals, 680 eV (six tested) or finer grids (five) moved the static energies by 0.6% at most. Another 3 Å on the least vacuum and the mesh's least repeat (eleven) moved them by up to 0.3%, or 2% in SbI3. A larger cell for the vibrations moved six crystals' entropies by up to 1.6%, and their lowest optical modes by up to 7%, but in 39 whose first cell had forces of over 0.04 eV/Å it moved the entropy by up to 6%, and in 17 of those a low mode by 10 to 58%. ", "For a random 30 early molecules of over 35 atoms, a longer search of the gas's shapes, from another seed, gained at most 0.6 kJ/mol (0.3% of the static energy). "], "spin": {"net_unpaired_electrons": "0", "about": "No other spin of the crystal's own molecule was calculated. The 4f shell of Pr is held in the core, and isn't counted."}, "sublimation": [{"change": "Pr(diglyme)(hfac)3, crystal → Pr(diglyme)(hfac)3, gas", "static_energy_kJ_per_mol": {"rev-vdW-DF2": 156.7, "r²SCAN-D4": 151.8, "r²SCAN+rVV10": 188.2, "PBE0-D4": 128.6, "range": "59.6 kJ/mol, 38% of their mean size"}, "enthalpy_at_298_K_kJ_per_mol_guessed_as_2RT_less": {"rev-vdW-DF2": 151.8, "r²SCAN-D4": 146.8, "r²SCAN+rVV10": 183.3, "PBE0-D4": 123.6, "range": "59.7 kJ/mol, 39% of their mean size"}}], "parts_of_the_first_static_energy_kJ_per_mol": {"parting_the_rigid_molecules_in_rev-vdW-DF2": 173.6, "their_relaxing_in_the_gas_in_rev-vdW-DF2": -16.9, "the_D4_term_of_r²SCAN-D4": 88.4, "the_D4_term_of_PBE0-D4": 140.0}, "in_rev-vdW-DF2": {"mean_bonds_Å": {"measured": {"Pr–O": 2.511}, "relaxed_crystal": {"Pr–O": 2.519}, "gas": {"Pr–O": 2.514}}, "crystal": {"density_g_per_cm3": 1.973, "short_contacts_between_molecules_Å": {"F···H": 2.42, "O···H": 2.51, "F···F": 2.79}, "space_group": "P2_1/c", "hall_symbol": "-P 2ybc", "cell_Å_and_degrees": [9.894, 15.43, 20.312, 90.0, 103.34, 90.0], "fractional_sites": "Pr 0.0642 0.1912 0.8767; F 0.1993 0.1500 0.6546; F 0.9978 0.1439 0.5818; F 0.0771 0.2688 0.6274; F 0.5998 0.0629 0.6583; F 0.5591 0.1698 0.7223; F 0.6098 0.0400 0.7659; F 0.2646 0.4866 0.9330; F 0.3731 0.4739 0.0398; F 0.1457 0.4867 0.0119; F 0.5373 0.1959 0.1094; F 0.3549 0.1445 0.1406; F 0.4389 0.0756 0.0641; F 0.6728 0.4822 0.8163; F 0.6960 0.3984 0.7323; F 0.8695 0.4814 0.7834; F 0.6507 0.3313 0.0118; F 0.6064 0.1998 0.9701; F 0.7869 0.2229 0.0538; O 0.0763 0.1900 0.7567; O 0.8435 0.1344 0.8030; O 0.1396 0.3287 0.9367; O 0.2280 0.1619 0.9881; O 0.9166 0.3129 0.8250; O 0.8941 0.2162 0.9450; O 0.3064 0.2390 0.8578; O 0.9996 0.0392 0.9153; O 0.2308 0.0654 0.8636; C 0.8627 0.1373 0.6875; C 0.3281 0.2979 0.0314; C 0.7596 0.3401 0.8970; C 0.9990 0.1687 0.7004; C 0.7951 0.1246 0.7403; C 0.2379 0.3511 0.9854; C 0.3140 0.2076 0.0295; C 0.8212 0.3549 0.8422; C 0.7993 0.2719 0.9428; C 0.0675 0.1820 0.6401; C 0.6403 0.0982 0.7209; C 0.2563 0.4502 0.9932; C 0.4126 0.1562 0.0863; C 0.7641 0.4305 0.7941; C 0.7115 0.2578 0.9956; C 0.3142 0.3200 0.8231; C 0.8611 0.0156 0.9209; C 0.3804 0.1717 0.8313; C 0.0665 0.9667 0.8910; C 0.3746 0.0893 0.8701; C 0.2183 0.9868 0.9005; H 0.8085 0.1224 0.6358; H 0.4085 0.3275 0.0706; H 0.6780 0.3838 0.9044; H 0.2494 0.3670 0.8422; H 0.2755 0.3113 0.7681; H 0.4230 0.3427 0.8341; H 0.8158 0.0732 0.9390; H 0.8685 0.9619 0.9573; H 0.7978 0.9965 0.8711; H 0.4900 0.1913 0.8374; H 0.3329 0.1629 0.7770; H 0.0167 0.9549 0.8370; H 0.0539 0.9082 0.9203; H 0.4283 0.0374 0.8487; H 0.4242 0.0970 0.9243; H 0.2683 0.9969 0.9545; H 0.2703 0.9331 0.8804"}, "gas": {"Pr(diglyme)(hfac)3": {"search": "The learned potential OrbMol-v2 relaxed 16 shaken starts, with any groups turned, and no other isomer tried. DFT relaxed the shape that it has in the crystal's start, and the potential's lowest. The second ended lower, by 1.3 kJ/mol.", "ligand_atoms_at_bonding_distance": "Pr has 9 O", "dipole_D": 8.97, "structure_Å": "Pr -0.357 -0.502 0.418; F 3.914 -3.010 -0.090; F 2.691 -4.747 0.471; F 3.412 -4.530 -1.594; F 0.095 -3.396 -4.676; F -0.713 -1.363 -4.481; F -1.910 -3.088 -3.832; F 2.622 3.212 2.455; F 1.050 4.704 2.817; F 1.585 4.152 0.760; F -2.860 2.874 4.589; F -4.056 1.628 3.231; F -2.828 0.685 4.790; F 3.249 2.177 -3.354; F 3.256 -0.016 -3.213; F 3.998 1.197 -1.536; F -2.652 2.900 -2.631; F -1.776 4.102 -1.012; F -0.918 4.186 -3.033; O 1.190 -2.421 0.174; O -0.797 -1.718 -1.692; O 0.723 1.551 1.253; O -1.706 0.487 2.248; O 1.446 0.132 -1.103; O -1.137 1.346 -0.938; O 0.969 -1.044 2.616; O -2.901 -1.004 0.037; O -1.380 -2.392 1.926; C 1.122 -3.082 -2.129; C -0.751 2.611 2.819; C 0.739 2.140 -2.206; C 1.646 -3.040 -0.831; C -0.078 -2.433 -2.448; C 0.389 2.507 2.008; C -1.691 1.575 2.893; C 1.637 1.113 -1.874; C -0.569 2.175 -1.712; C 2.927 -3.844 -0.527; C -0.643 -2.581 -3.875; C 1.411 3.663 2.018; C -2.865 1.711 3.885; C 3.045 1.131 -2.506; C -1.476 3.355 -2.113; C 2.392 -0.793 2.603; C -3.592 -0.624 -1.173; C 0.654 -2.323 3.190; C -3.294 -2.305 0.497; C -0.845 -2.448 3.266; C -2.821 -2.469 1.918; H 1.633 -3.664 -2.891; H -0.890 3.500 3.426; H 1.067 2.927 -2.880; H 2.768 -0.765 3.639; H 2.538 0.183 2.126; H 2.911 -1.577 2.028; H -3.228 0.373 -1.443; H -4.675 -0.593 -0.971; H -3.369 -1.337 -1.981; H 1.075 -2.383 4.210; H 1.092 -3.123 2.566; H -2.867 -3.081 -0.167; H -4.396 -2.387 0.475; H -1.114 -3.415 3.727; H -1.280 -1.624 3.860; H -3.229 -1.664 2.555; H -3.137 -3.453 2.309"}}}, "run_times": ["r²SCAN single point on a molecule, to choose its spin, in VASP (66 atoms): 144 s on 16 vCPUs (Intel Xeon).", "rev-vdW-DF2 relaxation of a crystal and its cell in VASP (264 atoms): 7,825 s on 32 vCPUs (AMD EPYC).", "single points on a crystal, up to r²SCAN+rVV10, in VASP (264 atoms): 2,410 s on 32 vCPUs (AMD EPYC).", "single points on a crystal, up to PBE0, in VASP (264 atoms): 8,860 s on 32 vCPUs (Intel Xeon).", "rev-vdW-DF2 single point on a molecule in its crystal's shape, in VASP (66 atoms): 315 s on 16 vCPUs (AMD EPYC).", "a search of a molecule's shapes, with the learned potential OrbMol-v2 (66 atoms): 183 s on 8 vCPUs (AMD EPYC).", "rev-vdW-DF2 relaxation of a molecule in VASP, 2 runs (66 atoms): 3,501 to 4,935 s each on 16 vCPUs (AMD EPYC, Intel Xeon).", "single points on a molecule, up to r²SCAN+rVV10, in VASP (66 atoms): 1,101 s on 16 vCPUs (AMD EPYC).", "single points on a molecule, up to PBE0, in VASP (66 atoms): 2,225 s on 16 vCPUs (AMD EPYC)."]}